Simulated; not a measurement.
{"formula": "ScPt2Al2", "space_group": "P2_1/m", "property": "orbital make-up of the electronic states", "method": {"name": "r²SCAN, with Löwdin's projections of the states", "program": "our DFT code", "known_error": "In our tests on 61 crystals, our DFT code and VASP agreed within 0.05 eV on a centre and 1 point on a share nine times in ten, but another choice of orbitals often changes a share by 10 to 60% of itself, and typically moves a centre by 0.1 eV, or by 0.3 for an early metal's d and 0.7 for a metal's p."}, "notes": ["Our DFT code projects the states on free atoms' orbitals, made orthogonal by Löwdin's method, and our own script averages over energy, so counts and shares are approximate.", "A shell's centre is the mean energy of the middle 80% of its filled states, over all its element's atoms, and its marks are the means around their 10% and 90% points. Its count includes its share of the bonds, so a formally empty shell has one too.", "Energies are from the Fermi level, and states are counted down to −12 eV, or −17 for Sc 3d and Al 3p. A shell may have gaps between its marks, so its centre is a mean and needn't be a level. Weight in a distant band can pull a mark far out, and the centre too.", "Densities of states are of both spins, and are converged to about 5%, except beside narrow peaks and in dips. Those at the Fermi level are averaged over about 0.1 eV, so beside a steep edge they take in its tail.", "The rest of the states lies in shells that aren't named, such as most elements' outer s, or in no orbital, as between the atoms. Most metals' empty p shells aren't projected on, so their neighbours' counts and shares take in part of that weight.", "The d shell of Sc is wide enough to take in part of the neighbours' states, so its weight in the filled states and at the Fermi level can be too high.", "These states are calculated without spin–orbit coupling, which would split Pt 5d."], "values": {"filled_shells": {"Sc 3d": {"electrons_per_atom": 1.7, "centre_eV": -2.64, "lower_mark_eV": -6.1, "upper_mark_eV": -0.3}, "Pt 5d": {"electrons_per_atom": 9.0, "centre_eV": -4.08, "lower_mark_eV": -5.8, "upper_mark_eV": -2.3}, "Al 3p": {"electrons_per_atom": 2.3, "centre_eV": -3.72, "lower_mark_eV": -7.3, "upper_mark_eV": -0.6}}, "states_at_the_fermi_level_per_eV_per_atom": 0.28, "mean_states_per_eV_per_atom_in_ranges_from_the_fermi_level": {"−1.5 to 0 eV": 0.41, "−0.3 to 0 eV": 0.39, "0 to 0.3 eV": 0.22, "0 to 1.5 eV": 0.38}, "shares_at_the_fermi_level_percent": {"Sc 3d": 33, "Al 3p": 32, "Pt 5d": 18, "the rest": 17}, "states_at_the_fermi_level_per_eV_per_atom_of_its_element": {"Sc 3d": 0.47, "Pt 5d": 0.13, "Al 3p": 0.22}}, "structure": {"cell": {"a": 4.851, "b": 4.436, "c": 8.236, "beta": 103.08}, "sites": [["Sc", "2e", 0.1707, 0.25, 0.2733], ["Pt", "2e", 0.1198, 0.25, 0.9121], ["Pt", "2e", 0.6908, 0.25, 0.5217], ["Al", "2e", 0.2361, 0.25, 0.634], ["Al", "2e", 0.6442, 0.25, 0.9773]], "relaxed_in": "r²SCAN", "starting_structure": "a calculated one from the Alexandria database"}, "ground_state": {"method": "r²SCAN", "program": "our DFT code", "energy_above_hull_meV_per_atom": 82, "magnetic_order": "none"}, "notes_on_the_results": {"notes": ["Within 1.5 eV of the Fermi level the density of states, per eV and atom and averaged over about 0.1 eV, is highest (0.81) at the upper end of that range. Within 1.5 eV of the Fermi level it is lowest (0.21) at +0.25 eV."]}, "run_times": {"this_property": ["Our DFT code, r²SCAN single point with density of states (10 atoms, 320 k-points, 1,680-point k-mesh for the density of states): 31 s on 16 vCPUs (AMD EPYC)."]}}